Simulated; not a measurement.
{"formula": "Eu3WO6Cl3", "space_group": "P6_3/m", "property": "Bader charges", "method": {"name": "r²SCAN, with Bader's analysis of the density", "program": "our DFT code", "known_error": "In our tests on over 100 crystals, our DFT code's and VASP's mean charges of an element differed by 0.01 e in the median, and by about 0.3 e at most, in perchlorates, where our DFT code's match a calculation with all the electrons."}, "notes": ["A Bader charge is not an oxidation state: in a salt it's usually smaller, and in an alloy it also counts how the atoms share the space.", "Our own script averages the atoms' charges, and gives any maximum of the density on a bond between two like atoms of a non-metal or metalloid to those atoms.", "The values leave out spin–orbit coupling.", "The remaining notes are on the crystal's structure and ground state.", "r²SCAN puts Eu's filled 4f levels too high, which narrows the gap of a compound of divalent Eu or closes it, and its volume can be 5% too small. It also binds trivalent Eu too weakly, by about 0.6 eV for each Eu atom beyond its usual error, in our test against measurement.", "Beside the open 4f shell of trivalent Ce, Eu or Yb, the gap in r²SCAN usually opens at the 4f levels, and was 4 to 8 times too narrow in our tests on five oxides.", "r²SCAN can choose the wrong magnetic order, or give one to a crystal that really has none."], "caution": "The crystal's structure or ground state is in some doubt; see the notes after the results.", "structure": {"cell": {"a": 9.202, "c": 5.292}, "sites": [["Eu", "6h", 0.4051, 0.0915, 0.25], ["W", "2c", "1/3", "2/3", 0.25], ["O", "12i", 0.1601, 0.5235, 0.017], ["Cl", "6h", 0.0496, 0.8076, 0.25]], "relaxed_in": "r²SCAN", "starting_structure": "a calculated one from the Materials Project"}, "values": {"mean_charges_e": {"Eu": 2.11, "W": 3.07, "O": -1.2, "Cl": -0.73}, "mean_basin_volumes_Å3": {"Eu": 14.9, "W": 8.9, "O": 11.6, "Cl": 23.6}}, "ground_state": {"method": "r²SCAN", "program": "our DFT code", "energy_above_hull_meV_per_atom": 0, "magnetic_order": "antiferromagnetic"}, "notes_on_the_results": {"notes": ["The remaining notes are on the crystal's structure and ground state.", "Its Eu has a moment of about 6 μB, which marks it as trivalent, or nearly so. The real trivalent ion has no moment in its ground state, since its orbital moment, which is left out here, cancels its spin. r²SCAN also puts its one empty majority-spin 4f level at or just above the Fermi level, which closes any real gap or makes it far too narrow."]}, "run_times": {"this_property": ["Our DFT code, r²SCAN single point with Bader charges (26 atoms, 112 k-points, spin-polarised): 7.6 min on 16 vCPUs (Intel Xeon)."]}}